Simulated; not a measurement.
{"formula": "Mg6CdZnO8", "space_group": "P4/mmm", "property": "point defect", "of": {"defect": "Mg vacancy", "site": ["Mg", "1a", 0, 0, 0]}, "method": {"name": "HSE06 supercell at one k-point, with the atoms held where r²SCAN left them after a search in PBEsol, and corrected for its size", "program": "VASP 6.6.1, with our DFT code for the band gap and the permittivities, and pydefect 0.10.1 for the correction"}, "notes": ["At a charge of 0 or above, the vacancy's holes can bond the anions around it in many ways. So further starting structures brought those anions together, or moved one towards the empty site. The most promising new structures, if any, were also relaxed in r²SCAN, and count where it finds them clearly lower. A still lower one isn't ruled out.", "The remaining notes are on the crystal's structure and ground state.", "The gap of an oxide of Zn, Cd, In or tetravalent Sn in r²SCAN is often half the real one."], "caution": "Some of these results are doubtful; see the notes after them.", "structure": {"cell": {"a": 4.32, "c": 8.57}, "sites": [["Mg", "1a", 0, 0, 0], ["Mg", "1b", 0, 0, 0.5], ["Mg", "4i", 0, 0.5, 0.2565], ["Cd", "1c", 0.5, 0.5, 0], ["Zn", "1d", 0.5, 0.5, 0.5], ["O", "2e", 0, 0.5, 0.5], ["O", "2f", 0, 0.5, 0], ["O", "2g", 0, 0, 0.25], ["O", "2h", 0.5, 0.5, 0.2651]], "relaxed_in": "r²SCAN", "starting_structure": "a calculated one from the Materials Project"}, "values": {"host_band_gap_eV": 2.96, "stable_charges": [0, -1, -2], "transition_levels": [{"charges": "0/-1", "above_valence_band_eV": 0.04, "below_conduction_band_eV": 2.92, "kind": "shallow acceptor"}, {"charges": "-1/-2", "above_valence_band_eV": 0.17, "below_conduction_band_eV": 2.79, "kind": "shallow acceptor"}]}, "ground_state": {"method": "r²SCAN", "program": "our DFT code", "energy_above_hull_meV_per_atom": 79, "magnetic_order": "none"}, "notes_on_the_results": {"notes": ["Charges from +2 to −2 were calculated, in a supercell of 80 atoms whose images lie 9.6 Å apart. There, at one mean-value k-point, away from Γ, VASP relaxed 25 defect structures with PBEsol, and then, with r²SCAN, the best at each charge that the defect held. A relaxation stops, often at its first step in the second functional, once it is predicted to gain under 4 meV more in the first or 8 meV in the second, and that gain is counted. One that runs out of steps may have up to 50 meV left. The size correction (after Kumagai and Oba) uses a static permittivity of 12.9 to 15.3 by axis. Of three sites it is on the one that is lowest at a charge of −2, by 0.06 and 0.18 eV in PBEsol. Its other charges were started only there, and on another site its levels may differ.", "VASP then ran HSE06 on two of the defect's structures and on the perfect cell, with the atoms held. Those are the states that were stable in r²SCAN or might become so, and the hybrid hasn't tested any other charge. The valence-band top is the perfect cell's highest level, moved by r²SCAN's step from its k-point to the true top, and the gap of 3.0 eV is HSE06's by our DFT code.", "As the Fermi level rises through the gap, the defect's charge goes from 0 to −1, then −2. (0/−1) is shallow: no deeper state of its hole was found, and a hydrogen-like model with a calculated band mass of 0.66 free-electron masses binds it by roughly 0.043 eV. (−1/−2) is shallow: no deeper state of its hole was found, and a hydrogen-like model with a calculated band mass of 0.66 free-electron masses binds it by roughly 0.17 eV. No positive state was found to be stable in the gap.", "Counting from the valence-band top, the study from r²SCAN's energies, in the same gap, has (0/−1) shallow, about 0.043 eV from the valence-band top by a hydrogen-like model; (−1/−2) shallow, about 0.17 eV from the valence-band top by a hydrogen-like model.", "At a charge of −2, its 6 nearest O (at first 2.15 Å away) move about 0.2 Å outwards.", "In HSE06 some of the charge is in a band at a charge of −1, so that state is left out.", "These further numbers aren't settled. A state at a charge of −1 isn't counted, since some of the charge is in a band. If it is counted, then by HSE06's own states, at −1 and −2, (−1/−2) lies 0.25 eV above the valence-band top. The energy of so spread a hole depends on the cell. At its one k-point, the perfect crystal's highest filled level lies 0.37 eV below the valence-band top, and the hole gains up to 0.16 eV by exchange with itself.", "A shallow level's depth isn't the hybrid's own, since the model takes its mass and permittivity from the study in r²SCAN. HSE06 often makes so wide a gap too narrow, by a few tenths of an eV or, in the widest, by over 2 eV, so levels may lie further from one edge or both than is given, and one just inside the true gap may be missed.", "Another form of this crystal is 1 meV per atom lower, so this one may be unstable to a distortion that this supercell can't hold."], "on_the_method": {"known_error": "This sort of defect wasn't checked systematically, but donors' levels deeper than 0.1 eV were 0.3 eV from measured ones on average, and anion vacancies' 0.5 eV."}}, "run_times": {"this_property": ["Our DFT code, r²SCAN single point (16 atoms, 64 k-points): 8 s on 4 vCPUs (Intel Xeon).", "Our DFT code, HSE06 single point (16 atoms, 64 k-points): 21 s on 16 vCPUs (Intel Xeon).", "Our DFT code, r²SCAN single point with band energies (16 atoms, 128 k-points, bands at 4 k-points): 10 s on 4 vCPUs (Intel Xeon).", "Our DFT code, r²SCAN DFPT Γ-point phonons, permittivity and Born charges with their ground state (16 atoms, 64 k-points, further k-points of its own for the field's response): 37 s on 16 vCPUs (AMD EPYC).", "pydefect, finite-size charge corrections, 26 runs: 1 to 4 s each on 4 vCPUs (AMD EPYC), summing to 59 s.", "Its runs, timed or not, include those on the perfect crystal, and the semilocal search for the defect's structures."]}}